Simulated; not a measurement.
{"formula": "Au2Zn4Sn", "space_group": "P4_2/mnm", "property": "electric field gradients and quadrupole couplings", "method": {"name": "r²SCAN", "program": "dft", "known_error": "These runs use's own PAW data, which differ from the ground state's."}, "notes": ["The gradients are for atoms at rest. Vzz is the tensor's principal value of largest size. A coupling is the size of eQVzz/h, for the isotope's tabulated quadrupole moment Q (Stone, IAEA, INDC(NDS)-0833, 2021).", "Spin–orbit coupling is left out, which can move the gradients at and beside Au and Sn. In our tests it moved some heavy elements' by next to nothing, and Bi's in Bi₂Se₃ by over half."], "caution": "Some of these results are doubtful; see the notes after them.", "values": {"sites": {"Au": {"Vzz_1e21_V_per_m2": -21.7, "asymmetry": 0.17, "Vzz_axis": "at right angles to c", "isotope": "197Au", "quadrupole_coupling_size_MHz": 287, "highest_NQR_line_MHz": 144}, "Zn": {"Vzz_1e21_V_per_m2": -6.0, "asymmetry": 0.62, "isotope": "67Zn", "quadrupole_coupling_size_MHz": 17.7, "highest_NQR_line_MHz": 4.99}, "Sn": {"Vzz_1e21_V_per_m2": 11.2, "asymmetry": 0.57}}}, "structure": {"cell": {"a": 8.646, "c": 3.351}, "sites": [["Au", "4f", 0.2949, 0.2949, 0], ["Zn", "8i", 0.1629, 0.5669, 0], ["Sn", "2a", 0, 0, 0]], "relaxed_in": "r²SCAN", "starting_structure": "a calculated one from the Alexandria database"}, "ground_state": {"method": "r²SCAN", "program": "dft", "energy_above_hull_meV_per_atom": 99, "magnetic_order": "none"}, "notes_on_the_results": {"notes": ["By Löwdin's projections in the DFT code, Au's d orbitals hold 9.74 electrons, and dxy + dx²−y² − (dxz + dyz)/2 − dz² is +0.01, with z along the axis of Vzz. These counts move charge from anions to cations, so they compare only between sites with like neighbours, and to about 0.03 electron. A positive imbalance makes Vzz more positive, but uneven p orbitals, which aren't counted, often outweigh it.", "The gradient at Au is less sure than the known error says. Those of linear gold(I) were 11 to 38% too small, and those of square-planar gold(III) up to 1.9 mm/s off, most of all where the measured one is near zero.", "At Zn and Sn, a coarser mesh of k-points may change the gradient by up to a quarter, or by 0.04 × 10²¹ V/m² where it is small.", "The remaining notes are on the crystal's structure and ground state.", "Started from a learned potential's guess instead, DFT relaxes the crystal into another form, with space group P4_2/mnm and 17.73 Å³ per atom, which is 15 meV per atom lower, and which the energy above the hull doesn't count."]}, "run_times": {"this_property": ["r²SCAN single point with electric field gradients (14 atoms, 792 k-points): 80 s on 4 vCPUs (Intel Xeon).", "r²SCAN single point with electric field gradients on a coarser k-mesh as a check (14 atoms, 320 k-points): 91 s on 4 vCPUs (Intel Xeon).", "r²SCAN single point (14 atoms, 320 k-points): 56 s on 4 vCPUs (Intel Xeon).", "Together these used 15 vCPU-minutes."]}}